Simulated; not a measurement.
{"formula": "SnSe", "space_group": "Pnma", "property": "the gap, split-off energies, and Rashba and valley splittings of an insulator", "method": {"name": "a study of the band edges with spin–orbit coupling, starting from the crystal as relaxed in r²SCAN+rVV10", "program": "dft", "settings": {"functional": "r2SCAN"}, "run_in": "r²SCAN with spin–orbit coupling", "as_run": ["The DFT code calculated the crystal again in r²SCAN with spin–orbit coupling, self-consistently and with no atom moved."], "in_general": "The DFT code finds the band edges self-consistently with spin–orbit coupling, on the ground state's structure. A Rashba or other linear coefficient is half the slope at which the spins' branches part, from where time reversal joins them. In r²SCAN, split-off energies lie typically 5% under the measurements in Carrier and Wei (arXiv:cond-mat/0403409). One giant Rashba splitting matches Sakano's photoemission (arXiv:1205.3005). The gaps are too narrow. The DFT code gives the levels and spins. Our own scripts take their differences and slopes, and take the crystal field out of a split-off energy by Hopfield's model."}, "notes": ["The DFT code calculated the crystal again in r²SCAN with spin–orbit coupling, self-consistently and with no atom moved.", "The crystal has an inversion, which with time reversal keeps every level twofold, so no band's spins are split."], "values": {"band_gap_with_spin–orbit_coupling_in_r²SCAN_in_eV": 0.86, "split-off_energy_of_the_valence_edge_in_r²SCAN_in_eV": null, "spin_splitting_at_the_valence_edge_in_r²SCAN_in_meV": 0, "linear_coefficient_of_the_valence_edge's_spin_splitting_in_r²SCAN_in_eV_Å": 0, "share_of_Rashba's_pattern_in_the_valence_edge's_spins_in_r²SCAN_in_%": 0, "share_of_the_valence_edge's_spins_on_one_axis_in_r²SCAN_in_%": null, "overall_share_of_the_valence_edge's_spins_on_one_axis_in_r²SCAN_in_%": null, "split-off_energy_of_the_conduction_edge_in_r²SCAN_in_eV": null, "spin_splitting_at_the_conduction_edge_in_r²SCAN_in_meV": 0, "linear_coefficient_of_the_conduction_edge's_spin_splitting_in_r²SCAN_in_eV_Å": 0, "share_of_Rashba's_pattern_in_the_conduction_edge's_spins_in_r²SCAN_in_%": 0, "share_of_the_conduction_edge's_spins_on_one_axis_in_r²SCAN_in_%": null, "overall_share_of_the_conduction_edge's_spins_on_one_axis_in_r²SCAN_in_%": null, "valley_splitting_of_the_valence_edge_in_r²SCAN_in_meV": 0}, "structure": {"cell": {"a": 11.528, "b": 4.121, "c": 4.576}, "sites": [["Sn", "4c", 0.1179, 0.25, 0.1161], ["Se", "4c", 0.3536, 0.25, 0.0145]], "relaxed_in": "r²SCAN+rVV10", "starting_structure": "a calculated one from the Materials Project"}, "notes_on_the_results": {"notes": ["Band gap with the coupling: 0.86 eV, indirect, from a point near k = (0, 0, 0.32) to a point near k = (0, 0.33, 0), against 0.90 eV without it. Here k is in the reciprocal axes of the conventional cell.", "Without the coupling, neither edge is a threefold level that lies clear of the other bands, so no split-off energy is given."]}, "run_times": {"this_calculation": ["r²SCAN single point, 2 runs (8 atoms): 15 s (48 k-points) and 17 s (192 k-points) on 4 vCPUs (Intel Xeon).", "r²SCAN single point with band energies, 3 runs (8 atoms, 48 k-points): from 15 s (bands at 50 k-points) to 32 s (bands at 84 k-points) on 4 vCPUs (Intel Xeon), summing to 65 s.", "r²SCAN+SOC single point with band energies (8 atoms, 48 k-points, with a search for the band edges over many further k-points): 6.8 min on 16 vCPUs (Intel Xeon).", "Together these used 1.9 vCPU-hours."]}}